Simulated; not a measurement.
{"formula": "Ba3CaPt", "space_group": "Pm-3m", "property": "electric field gradients and quadrupole couplings", "method": {"name": "r²SCAN", "program": "dft", "known_error": "In our tests on 74 crystals, 83 quadrupole couplings of various elements lay typically 10% from the measured ones, and within 25% four times in five, though small ones can be far off."}, "notes": ["The gradients are for atoms at rest. Vzz is the tensor's principal value of largest size. A coupling is the size of eQVzz/h, for the isotope's tabulated quadrupole moment Q (Stone, IAEA, INDC(NDS)-0833, 2021).", "Spin–orbit coupling is left out, which can move the gradients at and beside Pt. In our tests it moved some heavy elements' by next to nothing, and Bi's in Bi₂Se₃ by over half."], "values": {"sites": {"Ba": {"Vzz_1e21_V_per_m2": -7.91, "asymmetry": 0.0, "Vzz_axis": "along ⟨100⟩ (towards a neighbouring Pt)", "isotope": "137Ba", "quadrupole_coupling_size_MHz": 45.1, "highest_NQR_line_MHz": 22.6}, "Ca": {"Vzz_1e21_V_per_m2": 0.0}, "Pt": {"Vzz_1e21_V_per_m2": 0.0}}}, "structure": {"cell": {"a": 6.285}, "sites": [["Ba", "3c", 0, 0.5, 0.5], ["Ca", "1a", 0, 0, 0], ["Pt", "1b", 0.5, 0.5, 0.5]], "relaxed_in": "r²SCAN", "starting_structure": "a calculated one from the Alexandria database"}, "ground_state": {"method": "r²SCAN", "program": "dft", "energy_above_hull_meV_per_atom": 62, "magnetic_order": "none"}, "notes_on_the_results": {"notes": ["Among the atoms of Ba, Vzz lies along 3 different directions."]}, "run_times": {"this_property": ["r²SCAN single point with electric field gradients, 2 runs (5 atoms): 14 s (686 k-points) and 24 s (13×13×13 k-mesh) on 4 vCPUs (Intel Xeon)."]}}